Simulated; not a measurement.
{"formula": "NaPmSe2", "space_group": "R-3m", "property": "Bader charges", "method": {"name": "r²SCAN+rVV10, with Bader's analysis of the density", "program": "our DFT code", "known_error": "In our tests on ten compounds of lanthanides with 4f in the core, our DFT code's charge on the lanthanide was 0.03 to 0.08 e higher than VASP's, and no other element's differed by more."}, "notes": ["A Bader charge is not an oxidation state: in a salt it's usually smaller, and in an alloy it also counts how the atoms share the space.", "Our own script averages the atoms' charges, and gives any maximum of the density on a bond between two like atoms of a non-metal or metalloid to those atoms.", "The remaining notes are on the crystal's structure and ground state.", "Pm is calculated as trivalent, with its 4f electrons held in the core, so their moment and levels are left out. Its PAW file is pslibrary's, regenerated with an added f projector that was set by agreement with VASP.", "The gap in r²SCAN+rVV10 is usually too narrow, but the 4f levels that are left out, above all Pr's and Tb's, can really lie inside a wide gap, and make the real one narrower still."], "values": {"mean_charges_e": {"Na": 0.86, "Pm": 1.87, "Se": -1.37}, "mean_basin_volumes_Å3": {"Na": 9.6, "Pm": 19.1, "Se": 38.6}}, "structure": {"cell": {"a": 4.218, "c": 20.627}, "sites": [["Na", "3a", 0, 0, 0], ["Pm", "3b", 0, 0, 0.5], ["Se", "6c", 0, 0, 0.2463]], "relaxed_in": "r²SCAN+rVV10", "starting_structure": "a calculated one from the Alexandria database"}, "ground_state": {"method": "r²SCAN+rVV10", "program": "our DFT code", "energy_above_hull_meV_per_atom": 0, "magnetic_order_without_4f_moments": "none"}, "run_times": {"this_property": ["Our DFT code, r²SCAN+rVV10 single point with Bader charges (4 atoms, 392 k-points): 18 s on 4 vCPUs (Intel Xeon)."]}}